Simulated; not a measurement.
{"material": "amorphous In₇₄Sn₂₆ oxide", "nominal_atomic_percent": {"In": 28.14, "O": 61.98, "Sn": 9.89}, "how_its_cells_were_made": "The learned potential PET-MAD-S 1.6 cooled 6 melts of about 100 atoms (starting temperature 3600 to 4100 K) at 79 to 260 K/ps, with its pressure corrected to DFT's, to 45% of their starting temperature, and then to 300 K in a few ps. VASP, in r²SCAN+rVV10 without spin, then relaxed each glass's atoms and volume at 0 K. Springs kept the hot anions from pairing. So fast a quench leaves more disorder than a real glass has, and the composition may really crystallise or unmix.", "cells": 6, "density": {"method": "The volume that VASP's r²SCAN+rVV10 gave after the learned potential's quench.", "known_error": "It was 4% from the measured density (root mean square) in 45 oxide glasses and dense films.", "g_per_cm3": 6.8}, "thermal_conductivity": {"method": "Calculated by the harmonic theory of Allen and Feldman, in r²SCAN+rVV10 without spin, by our plane-wave PAW DFT code. That relaxed each cell's atoms again at its volume, to 0.003 eV/Å, and found its force constants by perturbation theory, at 500 eV and Γ. They were interpolated to 4×4×4 wavevectors, with the long-ranged forces of the Born charges. A mode's diffusivity sums its couplings to the others by the heat flux, and we gave that sum's delta function a Gaussian's standard deviation of 1 to 1.1 meV, which is four spacings of the lower half of the modes. The modes have Bose–Einstein statistics, and the structure is frozen at every temperature. Anharmonicity, the long free paths of sound waves, any electrons' heat and a film's interfaces are left out.", "known_error": "It usually reads low, and it failed its check on films. For about 55 bulk oxide glasses at room temperature, it gave a median 0.8 of the measured value, and 0.65 to 1.1 for eight in ten. About a quarter of those were measured as diffusivities, which we multiplied by our own heat capacities. For 19 oxide and nitride films the median was 0.8 too, but that range was 0.5 to 1.6, and it predicted the changes between one laboratory's films no better than assuming none. In–Zn and In–Ga–Zn oxides read 0.45 to 0.75, and no oxide of Hf or Zr could be checked. Other temperatures are nearly unchecked, and the cold values can be much lower still, as Si₃N₄'s was at 100 K.", "numerical_tests": "In tests on three to fourteen oxide cells each, other k-points, a higher cutoff or HSE06 moved the value at 300 K by under 2%. Twice the atoms moved Al₂O₃'s by 2%, and SiO₂'s by −1 ± 8%. VASP's force constants, with our own sum, agreed within 3% in two cells.", "at_300_k_w_per_m_k": 0.775, "its_standard_error_over_the_cells": 0.008, "by_cell_at_300_k_w_per_m_k": {"1": 0.743, "2": 0.786, "3": 0.767, "4": 0.805, "5": 0.772, "6": 0.78}, "thermal_diffusivity_at_300_k_mm2_per_s": 0.314, "by_temperature_w_per_m_k": {"100 K": 0.435, "150 K": 0.57, "200 K": 0.665, "250 K": 0.73, "300 K": 0.775, "400 K": 0.83, "500 K": 0.859, "600 K": 0.876}}, "minimum_thermal_conductivity": {"method": "Cahill and Pohl's formula, for comparison, with the speeds of sound from Voigt's averages of VASP's r²SCAN+rVV10 elastic constants. For those a learned potential proposed how the ions follow a strain.", "known_error": "For about 75 oxides and nitrides, the value at 300 K was a median 1.0 times the measured one, and 0.7 to 1.6 for eight in ten. Such cells' Young's moduli average about a fifth under the measured ones, so the speeds are probably a tenth low.", "longitudinal_and_transverse_speeds_km_per_s": [4.91, 2.44], "at_300_k_w_per_m_k": 0.88, "at_high_temperature_w_per_m_k": 0.98}, "thermodynamics": {"method": "Our harmonic sums over the same r²SCAN+rVV10 modes of our DFT code, at constant volume.", "known_error": "They weren't checked against measurements. They leave out anharmonicity, expansion, the glass transition and the configurational entropy.", "heat_capacity_j_per_g_k": {"100 K": 0.163, "150 K": 0.236, "200 K": 0.292, "250 K": 0.333, "300 K": 0.363, "400 K": 0.399, "500 K": 0.419, "600 K": 0.431}, "vibrational_entropy_at_300_k_j_per_k_and_mole_of_atoms": 21.8, "zero_point_energy_mev_per_atom": 62.3}, "vibrations": {"method": "Our sums over the same harmonic r²SCAN+rVV10 modes and Allen–Feldman diffusivities of our DFT code, with the cells pooled. A participation ratio is 1 where all atoms share a mode's energy equally.", "known_error": "They weren't checked against measurements. In four cells of various glasses, VASP's wavenumbers agreed within about 5 cm⁻¹ (root mean square). So small a cell describes the lowest band poorly, and overstates a localised mode's participation ratio.", "columns": ["per cent of the modes", "their mean diffusivity in mm²/s", "per cent of the conductivity at 300 K", "their mean participation ratio at Γ", "per cent of the infrared intensity at Γ, by the Born charges of every cell"], "by_wavenumber_per_cm": {"0 to 50": [2.0, 0.806, 6.6, 0.19, 0.3], "50 to 100": [9.4, 0.462, 17.4, 0.27, 1.6], "100 to 150": [11.6, 0.415, 19.0, 0.31, 2.4], "150 to 200": [10.0, 0.372, 14.2, 0.36, 5.0], "200 to 250": [8.8, 0.264, 8.5, 0.36, 6.3], "250 to 300": [7.1, 0.197, 4.9, 0.32, 8.3], "300 to 350": [6.5, 0.209, 4.5, 0.27, 11.4], "350 to 400": [6.3, 0.237, 4.7, 0.25, 13.3], "400 to 450": [6.4, 0.271, 5.0, 0.27, 14.4], "450 to 500": [6.9, 0.265, 4.9, 0.28, 13.6], "500 to 550": [6.7, 0.251, 4.1, 0.27, 7.8], "550 to 600": [5.9, 0.22, 2.9, 0.24, 5.9], "600 to 650": [5.4, 0.178, 1.9, 0.19, 5.2], "650 to 700": [4.2, 0.127, 1.0, 0.11, 2.7], "700 to 750": [2.2, 0.038, 0.1, 0.04, 1.3], "750 to 800": [0.4, 0.015, 0.0, 0.02, 0.3], "800 to 850": [0.1, 0.003, 0.0, 0.01, 0.1]}}, "dielectric_response": {"method": "Perturbation theory in r²SCAN+rVV10 by our DFT code, on a shifted 2×2×2 mesh, with the ions' part from the harmonic modes at Γ. One soft mode can dominate that part in a cell, so these are medians over every cell.", "known_error": "These weren't themselves checked against measurements. In 356 oxide cells both constants were a median 2% above those of a method in VASP, whose static constant erred by about 25% against measured oxides. That one was 1.6 to 1.8 times too high for five of nine films with much La or Zr, and only 0.4 to 0.6 of the four highest measured constants, those of Nb₂O₅, SrTa₂O₆, LaLuO₃ and a bismuth borate.", "electronic_dielectric_constant": 4.47, "static_dielectric_constant": 16.6, "mean_born_charges_e": {"In": 3.3, "O": -2.13, "Sn": 3.97}}, "notes_on_the_results": {"remarks": ["1 of the 6 melts showed Bragg peaks at first, and ended amorphous only when cooled again, faster."]}, "run_times": ["r²SCAN+rVV10 relaxation, perturbation theory with a field and Allen–Feldman sums in our DFT code, 6 runs (97 to 100 atoms): 551 to 790 s each on 16 vCPUs (AMD EPYC)."]}